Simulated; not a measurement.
{"formula": "Zr4NiAu", "space_group": "P4/mcc", "property": "Bader charges", "method": {"name": "r²SCAN, with Bader's analysis of the density", "program": "our DFT code", "known_error": "In our tests on over 100 crystals, our DFT code's and VASP's mean charges of an element differed by 0.01 e in the median, and by about 0.3 e at most, in perchlorates, where our DFT code's match a calculation with all the electrons."}, "notes": ["A Bader charge is not an oxidation state: in a salt it's usually smaller, and in an alloy it also counts how the atoms share the space.", "Our own script averages the atoms' charges, and gives any maximum of the density on a bond between two like atoms of a non-metal or metalloid to those atoms.", "Electrons between the atoms, as in an electride, count as an atom's unless the density has a maximum there.", "The values leave out spin–orbit coupling."], "values": {"mean_charges_e": {"Zr": 0.81, "Ni": -1.66, "Au": -1.58}, "mean_basin_volumes_Å3": {"Zr": 18.9, "Ni": 19.2, "Au": 24.1}}, "structure": {"cell": {"a": 6.634, "c": 5.405}, "sites": [["Zr", "8m", 0.1483, 0.3291, 0], ["Ni", "2a", 0, 0, 0.25], ["Au", "2c", 0.5, 0.5, 0.25]], "relaxed_in": "r²SCAN", "starting_structure": "a calculated one from the Alexandria database"}, "ground_state": {"method": "r²SCAN", "program": "our DFT code", "energy_above_hull_meV_per_atom": 58, "magnetic_order": "none"}, "run_times": {"this_property": ["Our DFT code, r²SCAN single point with Bader charges (12 atoms, 360 k-points): 69 s on 4 vCPUs (Intel Xeon)."]}}